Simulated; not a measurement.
{"formula": "YAuSe2", "space_group": "P-42_1m", "property": "band gap under pressure", "method": {"name": "r²SCAN, from cells of slightly less and more volume with the shape and atoms relaxed, at 0 K", "program": "dft", "known_error": "In our tests of r²SCAN on nine mostly stiff crystals without moments, the gap's dE/d ln V was on average 1.0 eV from the measured one and its dE/dP 7 meV per GPa, though a soft crystal's error per GPa can be many times that."}, "notes": ["The slopes leave out spin–orbit coupling, which can change them."], "caution": "Some of these results are doubtful; see the notes after them.", "values": {"gap_slope_with_pressure_meV_per_GPa": 3.4, "gap_slope_with_log_volume_eV": -0.21, "least_direct_gap_slope_with_log_volume_eV": 0.33, "hydrostatic_bulk_modulus_GPa": 61.9}, "structure": {"cell": {"a": 6.564, "c": 4.478}, "sites": [["Y", "2c", 0, 0.5, 0.1902], ["Au", "2a", 0, 0, 0], ["Se", "4e", 0.2003, 0.7003, 0.7112]], "relaxed_in": "r²SCAN", "starting_structure": "a calculated one from the Alexandria database"}, "ground_state": {"method": "r²SCAN", "program": "dft", "energy_above_hull_meV_per_atom": 93, "band_gap_eV": 0.67, "band_gap_with_spin_orbit_eV": 0.67, "magnetic_order": "none"}, "notes_on_the_results": {"notes": ["With 2% less and more volume (steps of 0.02 in ln V), and the shape and atoms relaxed, the pressure changes by +1.29 and −1.18 GPa, which is a bulk modulus of 61.9 GPa. Each 1% of volume changes a by 0.31% and c by 0.38%.", "The r²SCAN gap changes by +4 meV when squeezed and by −4 meV when stretched, so dE/d ln V is −0.21 eV and dE/dP is 3.4 meV per GPa.", "The least direct gap changes by −9 meV when squeezed and by +5 meV when stretched, so its dE/d ln V is 0.33 eV and its dE/dP is −5.4 meV per GPa. The two sides differ, so that slope is rough.", "Its elastic constants didn't settle whether the structure is mechanically stable, and these results are for it with its symmetry kept.", "A slope of under 1 eV in the volume is within the method's error, so even its sign is unsure.", "The remaining notes are on the crystal's structure and ground state.", "Another structure of this formula, one built by analogy with a form of YAgSe₂, in space group Pnma, lies 37 meV per atom below the crystal.", "At its size, the gap in r²SCAN is typically 20 to 40% too narrow, by our tests, and can be under half the real one."]}, "run_times": {"this_property": ["r²SCAN relaxation in a fixed cell, 5 runs (8 atoms, 192 k-points): from 11 s (1 step) to 23 s (4 steps) on 4 vCPUs (AMD EPYC), summing to 84 s.", "r²SCAN single point with band energies, 3 runs (8 atoms, 175 k-points): from 11 s (bands at 36 k-points) to 13 s (bands at 58 k-points) on 4 vCPUs (AMD EPYC), summing to 36 s.", "Together these used 8.0 vCPU-minutes."]}}